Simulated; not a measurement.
{"formula": "Ca2SbSe", "space_group": "C2/m", "property": "plasma frequency and Fermi velocity", "method": {"name": "r²SCAN+rVV10", "program": "The DFT code and BoltzTraP2 26.3.1", "known_error": "In our tests on 28 metals, its plasma frequencies missed the measured ones by 13% in the median and were mostly too high, most of all in the magnets Fe and FeSn, at 1.7 and 2.6 times the measured."}, "notes": ["BoltzTraP2 interpolated the bands from 1392 irreducible k-points. The sums over the Fermi surface are at 300 K, without spin–orbit coupling. The plasma frequency is Drude's, unscreened. All electrons are taken to have one mean free path λ, which isn't calculated. Correlations that make electrons heavier are left out."], "caution": "Some of these results are doubtful; see the notes after them.", "values": {"plasma_frequency_eV": 3.5, "rms_fermi_velocity_1e5_m_per_s": 6.85, "resistivity_times_mean_free_path_1e-16_ohm_m2": 28.4, "lowest_plasma_frequency_eV": 0.18, "highest_plasma_frequency_eV": 4.74, "resistivity_times_mean_free_path_along_best_axis_1e-16_ohm_m2": 14.8, "resistivity_times_mean_free_path_along_worst_axis_1e-16_ohm_m2": null}, "structure": {"cell": {"a": 6.948, "b": 4.24, "c": 8.122, "beta": 108.05}, "sites": [["Ca", "4i", 0.2431, 0, 0.7222], ["Sb", "2a", 0, 0, 0], ["Se", "2d", 0, 0.5, 0.5]], "relaxed_in": "r²SCAN+rVV10", "starting_structure": "a calculated one from the Alexandria database"}, "ground_state": {"method": "r²SCAN+rVV10", "program": "dft", "energy_above_hull_meV_per_atom": 109, "magnetic_order": "none"}, "notes_on_the_results": {"notes": ["The plasma frequency is 4.74 eV along a, 3.78 along b and 0.18 normal to the ab plane, with a root mean square of 3.50. On their own k-mesh, these sums have 0.28 states per eV and atom at the Fermi level.", "The resistivity times λ is 14.8 × 10⁻¹⁶ Ω m² along a, 26.2 along b and 11000 normal to the ab plane, with a harmonic mean of 28.4. A product of over 999 isn't given as a value, since it is only rough, and the k-mesh's noise can make it far too low.", "A plasma frequency under 0.2 eV may be mostly the k-mesh's noise."]}, "run_times": {"this_property": ["r²SCAN+rVV10 single point with band energies (4 atoms, 400 k-points, bands at 199 k-points): 12 s on 4 vCPUs (AMD EPYC).", "r²SCAN+rVV10 single point with band energies, 4 runs (4 atoms, 400 k-points): from 5 s (bands at 320 k-points) to 11 s (bands at 1,392 k-points) on 16 vCPUs (AMD EPYC), summing to 29 s.", "BoltzTraP2, band interpolation and Boltzmann transport, 3 runs (4 atoms, 2 bands): from 3 s (199 irreducible k-points) to 10 s (1,392 irreducible k-points) on 4 vCPUs (AMD EPYC), summing to 18 s.", "Together these used 9.7 vCPU-minutes."]}}